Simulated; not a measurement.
{"formula": "P4S3", "space_group": "Pnma", "property": "Bader charges", "method": {"name": "r²SCAN+rVV10, with Bader's analysis of the density", "program": "our DFT code", "known_error": "In our tests on over 100 crystals, our DFT code's and VASP's mean charges of an element differed by 0.01 e in the median, and by about 0.3 e at most, in perchlorates, where our DFT code's match a calculation with all the electrons."}, "notes": ["Sites are numbered by element in the order of the structure's list, and are given only where an element's atoms differ by 0.05 e or more.", "A Bader charge is not an oxidation state: in a salt it's usually smaller, and in an alloy it also counts how the atoms share the space.", "Our own script averages the atoms' charges, and gives any maximum of the density on a bond between two like atoms of a non-metal or metalloid to those atoms.", "The remaining notes are on the crystal's structure and ground state.", "In a crystal of molecules, the gap in r²SCAN+rVV10 was typically 35 to 45% narrower than by G₀W₀ in our tests."], "structure": {"cell": {"a": 10.842, "b": 9.792, "c": 6.415}, "sites": [["P", "4c", 0.0825, 0.25, 0.1072], ["P", "4c", 0.3314, 0.25, 0.6827], ["P", "8d", 0.0681, 0.635, 0.7313], ["S", "4c", 0.5254, 0.25, 0.7058], ["S", "8d", 0.1912, 0.5854, 0.9731]], "relaxed_in": "r²SCAN+rVV10", "starting_structure": "a calculated one from the Materials Project"}, "values": {"mean_charges_e": {"P": 0.48, "S": -0.64}, "charges_of_unlike_sites_e": {"P1": 0.36, "P2": 0.92, "P3": 0.33}, "mean_basin_volumes_Å3": {"P": 22.2, "S": 27.2}}, "ground_state": {"method": "r²SCAN+rVV10", "program": "our DFT code", "energy_above_hull_meV_per_atom": 4, "magnetic_order": "none"}, "run_times": {"this_property": ["Our DFT code, r²SCAN+rVV10 single point with Bader charges (28 atoms, 60 k-points): 17 s on 16 vCPUs (AMD EPYC)."]}}